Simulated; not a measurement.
{"formula": "RuOsP4", "space_group": "P2/m", "property": "spin–orbit splittings at the band edges", "method": {"name": "r²SCAN with spin–orbit coupling", "program": "dft", "known_error": "In our tests on 11 semiconductors with no atom heavier than tellurium, r²SCAN's split-off energies were typically 5% under the measured ones (in Carrier and Wei, arXiv:cond-mat/0403409), while its gaps are usually too narrow, and its spin splittings have had only one test against measurement (Sakano et al., arXiv:1205.3005)."}, "notes": ["The bands, and so the gap, were made self-consistent with spin–orbit coupling, with no atom moved.", "The crystal has an inversion, which with time reversal keeps every level twofold, so no band's spins are split.", "Coordinates of k are in the reciprocal axes of the conventional cell."], "values": {"r²SCAN_gap_without_the_coupling_eV": 0.74, "r²SCAN_gap_with_the_coupling_eV": 0.75, "valence_top_at": "near k = (0.5, 0.15, −0.5)", "conduction_bottom_at": "near k = (0, 0.2, 0)", "valence_spin_splitting_meV": 0, "valence_spin_splitting_coefficient_α_eV_Å": 0, "conduction_spin_splitting_meV": 0, "conduction_spin_splitting_coefficient_α_eV_Å": 0}, "structure": {"cell": {"a": 5.108, "b": 2.922, "c": 5.906, "beta": 90.06}, "sites": [["Ru", "1a", 0, 0, 0], ["Os", "1h", 0.5, 0.5, 0.5], ["P", "2m", 0.1628, 0, 0.6272], ["P", "2n", 0.3367, 0.5, 0.1264]], "relaxed_in": "r²SCAN", "starting_structure": "a calculated one from the Open Quantum Materials Database"}, "ground_state": {"method": "r²SCAN", "program": "dft", "energy_above_hull_meV_per_atom": 0, "magnetic_order": "none"}, "notes_on_the_results": {"notes": ["Without the coupling, neither edge is a threefold level that lies clear of the other bands, so no split-off energy is given.", "The remaining notes are on the crystal's structure and ground state.", "At its size, the gap in r²SCAN is typically 20 to 40% too narrow, by our tests, and can be under half the real one."]}, "run_times": {"this_property": ["r²SCAN+SOC single point with band energies (6 atoms, 168 k-points, with a search for the band edges over many further k-points): 9 s on 16 vCPUs (Intel Xeon)."]}}